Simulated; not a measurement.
{"material": "amorphous SiO₂/largely crystalline HfO₂ with an oxide layer of 75% Ge and 25% Ba", "family": "dipole layers between amorphous silica and largely crystalline hafnia", "design": {"dopant": "Ba", "codopant": "Ge", "share": 75}, "added_cations_1e14_per_cm2": {"Ba": 1.81, "Ge": 5.44}, "method": "Learned potentials made this structure. NEP89 quenched the two films, and PET-MAD relaxed them, and then, with every mass set to 25 u, melted the middle of the stack at 5000 K, held it at 3200 K for 4.5 ps, cooled it to 1400 K in 9 ps and then to 100 K, and relaxed it. r²SCAN at 500 eV (PAW, Γ point, dipole correction) then relaxed it for up to 12 steps, towards 0.12 eV/Å. Atoms tagged 0 stayed where the potentials put them, and those tagged 2 moved as one body. The undoped stacks' and crystalline oxides' values were calculated beforehand in the DFT code, with the same PAW files. A threshold shift is the vacuum step of a blank, which is the same stack with a layer of HfO₂, less this stack's.", "check_against_measurements": "This method missed its check: for six elements, differences between mean shifts were 0.32 V off, where 0.25 was allowed and predicting no change gives 0.44. That supports a large change's direction, and not its size. The other quantities are unchecked. No measured shift was compared for Ba. No measured shift was compared for Ge.", "limits": "There is no silicon channel, gate metal or fixed charge, and the layer was put at the interface by hand. The potentials have no explicit long-range electrostatics. PET-MAD's energies favour large dipoles more than r²SCAN's do, so it probably exaggerates differences between layers. The slab's free faces can set its gap. The melt's height is fixed by an assumed volume for each oxide, which the added thickness mostly repeats.", "note": "This is one small glass. Its step scatters from glass to glass by 0.6 to 1.2 V, depending on the layer, so only the mean of many is a prediction. A state's shares are as the DFT code divides it among the atoms, and another division would give other shares.", "zero_of_the_shifts": "The blank only adds HfO₂ to HfO₂, which should shift nothing, yet its vacuum step lies 0.26 ± 0.05 V from that of the stack with no layer, for an unknown cause. So the zero of these shifts is unsure by about that much, and those from the blank were mostly more negative than the measured ones.", "threshold_shift_of_all_cells_V": {"mean": -0.513, "standard_error": 0.077, "cells": 126, "mean_from_the_stack_with_no_layer": -0.243}, "r2SCAN": {"vacuum_step_hafnia_less_silica_eV": 0.282, "slab_gap_eV": 3.88, "highest_filled_state_shares": {"Si": 0.0, "O": 0.95, "Hf": 0.05, "Ge": 0.01, "Ba": 0.0}, "lowest_empty_state_shares": {"Si": 0.19, "O": 0.72, "Hf": 0.02, "Ge": 0.05, "Ba": 0.02}, "threshold_shift_V": -2.374, "largest_force_left_eV_per_angstrom": 0.07, "dopants": {"Ba": {"effective_coordination_number": 5.01, "oxygen_bond_angstrom": 2.669, "share_of_its_oxygens_on_Si": 0.2, "share_of_its_oxygens_on_Hf": 0.7}, "Ge": {"effective_coordination_number": 4.07, "oxygen_bond_angstrom": 1.755, "share_of_its_oxygens_on_Si": 0.26, "share_of_its_oxygens_on_Hf": 0.65}}, "Si_O_Si_bridges": 45, "oxygens_on_one_Si": 6, "O_O_bonds": 0}, "structure_from_the_learned_potentials": {"cell_angstrom": [10.5, 10.5, 29.0], "elements": "Si O Si Si Si O O O O Si O O Si O O O O O Si O O Si O O Si Si O Si O Si O O O O Si O O Si O Si O O O Si Si O Si Si Si O Si O O O Si O O O O O O O O Si O O O O O Si O O O Hf Hf Hf Hf Hf Hf O Hf O Hf O O O O O Hf Hf O O O O Hf O O O Hf O O O O O Hf O O O O Hf Hf Hf Hf O O O O O O O O Hf O Hf O O O Hf O O O O Hf O O O O Hf O Hf O O Hf O O O Ge Ge O O O Ge Ba Ba Ge O Ge O O O Ge O O O O O", "tags": "1111011000111011111000110010011000100100011110010011110001100100001101111212212111112121222112222111121212112122121122111121122111221122222212221111111111111111111111", "positions_angstrom": [[0.601, 1.262, 13.62], [8.927, 9.791, 11.547], [6.715, 7.656, 11.749], [2.133, 6.926, 9.259], [8.864, 7.868, 6.273], [0.016, 1.181, 12.08], [1.13, 5.64, 9.228], [5.533, 2.681, 6.61], [7.373, 4.471, 5.97], [2.384, 2.802, 8.826], [3.612, 9.392, 13.054], [9.453, 4.183, 10.186], [5.278, 4.881, 11.699], [10.433, 10.126, 8.501], [4.463, 10.087, 10.549], [8.969, 1.245, 9.768], [9.459, 7.705, 10.073], [3.307, 1.722, 9.602], [8.06, 7.386, 9.292], [9.747, 3.645, 5.322], [7.304, 3.575, 8.415], [9.928, 2.061, 5.702], [6.157, 6.184, 12.103], [2.096, 0.739, 13.884], [4.35, 5.27, 8.73], [6.373, 3.944, 7.121], [2.219, 7.344, 10.828], [0.784, 9.171, 7.489], [3.167, 4.187, 8.611], [1.393, 6.776, 12.113], [0.73, 5.302, 11.728], [6.188, 0.344, 5.592], [8.029, 0.079, 7.437], [1.421, 7.861, 8.175], [0.542, 4.561, 10.279], [2.064, 2.247, 7.363], [4.922, 0.519, 7.944], [6.312, 1.967, 11.693], [10.311, 8.581, 6.352], [8.949, 4.845, 6.103], [3.718, 6.763, 8.81], [0.246, 7.901, 12.384], [8.216, 7.486, 12.386], [8.497, 4.53, 8.934], [4.654, 0.843, 9.518], [1.906, 10.106, 6.806], [2.13, 1.106, 6.229], [9.118, 0.874, 11.345], [5.07, 1.144, 6.444], [5.334, 5.141, 7.462], [4.8, 9.968, 12.154], [5.987, 8.898, 12.405], [5.911, 1.693, 10.146], [7.7, 5.835, 9.406], [7.746, 10.481, 5.831], [3.649, 1.097, 5.646], [9.071, 6.394, 5.598], [5.095, 4.895, 10.111], [6.124, 3.533, 12.112], [9.815, 1.931, 7.331], [0.899, 1.515, 5.231], [5.385, 0.963, 12.605], [9.45, 4.824, 7.66], [9.256, 0.728, 8.27], [8.181, 7.773, 7.758], [7.981, 8.925, 5.392], [2.125, 6.666, 13.52], [7.875, 1.672, 12.04], [8.751, 1.072, 5.114], [9.412, 8.275, 11.603], [6.857, 8.042, 10.164], [1.212, 3.137, 9.892], [8.43, 9.41, 16.165], [7.015, 9.264, 23.457], [6.964, 5.203, 19.791], [8.765, 6.68, 22.358], [5.263, 1.428, 22.355], [3.589, 5.375, 19.664], [5.263, 6.678, 22.359], [1.653, 2.401, 16.497], [9.025, 2.788, 18.566], [6.206, 8.031, 16.875], [5.707, 5.998, 16.563], [1.581, 6.43, 16.7], [1.762, 0.059, 23.826], [8.835, 4.122, 20.055], [0.018, 5.272, 21.878], [1.303, 8.967, 19.552], [0.014, 9.267, 23.458], [1.763, 6.678, 22.362], [0.01, 0.021, 21.873], [1.876, 0.893, 20.232], [6.336, 0.295, 17.86], [3.512, 0.016, 21.871], [0.014, 4.015, 23.459], [7.015, 2.542, 22.067], [1.761, 2.865, 23.883], [5.328, 6.449, 20.294], [1.54, 8.268, 17.481], [8.644, 1.209, 20.067], [8.654, 6.598, 20.301], [8.765, 8.116, 23.885], [1.752, 6.296, 20.188], [5.263, 0.057, 23.828], [6.917, 10.298, 19.725], [0.015, 7.797, 22.067], [9.059, 6.669, 15.98], [4.432, 10.376, 15.596], [8.762, 0.058, 23.832], [3.174, 9.678, 19.919], [8.765, 1.429, 22.357], [3.514, 9.265, 23.456], [10.439, 0.003, 19.598], [1.764, 8.118, 23.886], [5.473, 1.331, 20.212], [0.24, 1.807, 18.715], [7.016, 0.015, 21.872], [3.513, 7.791, 22.07], [7.295, 6.106, 18.032], [8.563, 9.251, 19.11], [0.087, 4.658, 15.358], [4.89, 9.476, 17.4], [0.013, 2.549, 22.064], [2.326, 2.083, 18.357], [10.164, 4.539, 17.978], [7.015, 7.791, 22.068], [8.761, 5.307, 23.829], [8.274, 7.906, 17.494], [5.22, 9.242, 19.646], [2.057, 8.973, 15.664], [5.264, 2.865, 23.882], [3.51, 5.264, 21.876], [10.306, 5.641, 19.76], [5.201, 4.009, 20.103], [7.011, 5.265, 21.874], [3.513, 2.542, 22.068], [5.262, 5.306, 23.832], [3.512, 4.013, 23.459], [8.765, 2.866, 23.885], [1.761, 1.43, 22.354], [4.407, 5.401, 17.844], [5.264, 8.116, 23.882], [7.014, 4.013, 23.457], [1.764, 5.308, 23.838], [2.478, 3.728, 19.377], [0.712, 2.863, 13.789], [3.023, 9.946, 14.635], [5.415, 2.64, 19.052], [10.068, 0.522, 14.617], [4.579, 6.626, 14.96], [6.586, 4.606, 15.492], [9.546, 0.217, 16.28], [8.478, 5.099, 13.907], [6.144, 2.076, 15.803], [3.457, 5.689, 14.093], [8.761, 1.714, 16.775], [1.435, 3.548, 15.244], [3.306, 0.222, 18.252], [6.977, 3.23, 18.434], [3.008, 4.247, 14.969], [10.439, 5.824, 16.713], [4.338, 2.497, 17.725], [3.394, 8.204, 18.204], [10.198, 7.142, 18.193], [3.917, 4.96, 12.521], [0.206, 10.029, 17.472]]}, "structure_after_r2SCAN": {"cell_angstrom": [10.5, 10.5, 29.0], "elements": "Si O Si Si Si O O O O Si O O Si O O O O O Si O O Si O O Si Si O Si O Si O O O O Si O O Si O Si O O O Si Si O Si Si Si O Si O O O Si O O O O O O O O Si O O O O O Si O O O Hf Hf Hf Hf Hf Hf O Hf O Hf O O O O O Hf Hf O O O O Hf O O O Hf O O O O O Hf O O O O Hf Hf Hf Hf O O O O O O O O Hf O Hf O O O Hf O O O O Hf O O O O Hf O Hf O O Hf O O O Ge Ge O O O Ge Ba Ba Ge O Ge O O O Ge O O O O O", "tags": "1111011000111011111000110010011000100100011110010011110001100100001101111212212111112121222112222111121212112122121122111121122111221122222212221111111111111111111111", "positions_angstrom": [[0.468, 1.608, 13.529], [8.864, 9.929, 11.578], [6.602, 7.683, 11.733], [2.133, 6.934, 9.257], [8.864, 7.868, 6.273], [-0.054, 1.42, 11.978], [1.136, 5.647, 9.211], [5.533, 2.681, 6.61], [7.373, 4.471, 5.97], [2.384, 2.802, 8.826], [3.362, 9.614, 12.975], [9.448, 4.182, 10.174], [5.205, 4.915, 11.688], [10.433, 10.126, 8.501], [4.432, 10.082, 10.506], [8.906, 1.281, 9.728], [9.362, 7.826, 10.084], [3.272, 1.703, 9.595], [8.001, 7.418, 9.297], [9.747, 3.645, 5.322], [7.304, 3.575, 8.415], [9.928, 2.061, 5.702], [6.167, 6.163, 12.065], [1.984, 1.14, 13.786], [4.35, 5.27, 8.73], [6.373, 3.944, 7.121], [2.166, 7.417, 10.8], [0.784, 9.171, 7.489], [3.167, 4.187, 8.611], [1.296, 6.884, 12.072], [0.674, 5.395, 11.69], [6.188, 0.344, 5.592], [8.029, 0.079, 7.437], [1.421, 7.861, 8.175], [0.533, 4.588, 10.277], [2.064, 2.247, 7.363], [4.922, 0.519, 7.944], [6.22, 1.998, 11.687], [10.311, 8.581, 6.352], [8.949, 4.845, 6.103], [3.718, 6.763, 8.81], [0.156, 8.008, 12.339], [8.101, 7.63, 12.383], [8.492, 4.54, 8.935], [4.629, 0.847, 9.509], [1.906, 10.106, 6.806], [2.13, 1.106, 6.229], [9.05, 1.004, 11.322], [5.07, 1.144, 6.444], [5.334, 5.141, 7.462], [4.659, 9.995, 12.134], [5.732, 8.816, 12.407], [5.848, 1.741, 10.13], [7.707, 5.852, 9.409], [7.746, 10.481, 5.831], [3.649, 1.097, 5.646], [9.071, 6.394, 5.598], [5.11, 4.882, 10.092], [5.938, 3.531, 12.165], [9.815, 1.931, 7.331], [0.899, 1.515, 5.231], [5.336, 0.948, 12.568], [9.45, 4.824, 7.66], [9.256, 0.728, 8.27], [8.181, 7.773, 7.758], [7.981, 8.925, 5.392], [2.019, 6.824, 13.475], [7.797, 1.799, 11.989], [8.751, 1.072, 5.114], [9.308, 8.404, 11.612], [6.759, 8.049, 10.139], [1.218, 3.167, 9.891], [8.172, 9.85, 15.976], [6.7, 9.79, 23.275], [6.653, 5.694, 19.628], [8.45, 7.206, 22.176], [4.948, 1.954, 22.174], [3.285, 5.907, 19.462], [4.948, 7.204, 22.178], [1.326, 2.752, 16.36], [8.716, 3.279, 18.38], [5.951, 8.433, 16.731], [5.551, 6.368, 16.419], [1.379, 6.859, 16.69], [1.447, 0.585, 23.645], [8.535, 4.606, 19.873], [-0.297, 5.798, 21.697], [1.008, 9.468, 19.44], [-0.301, 9.793, 23.276], [1.448, 7.204, 22.181], [-0.305, 0.547, 21.692], [1.597, 1.403, 20.047], [6.048, 0.711, 17.684], [3.197, 0.542, 21.69], [-0.301, 4.541, 23.278], [6.7, 3.068, 21.886], [1.446, 3.391, 23.702], [5.031, 6.96, 20.097], [1.273, 8.725, 17.412], [8.32, 1.702, 19.886], [8.346, 7.098, 20.116], [8.45, 8.642, 23.703], [1.436, 6.791, 19.999], [4.948, 0.583, 23.647], [6.629, 10.803, 19.562], [-0.3, 8.323, 21.886], [8.836, 7.075, 15.804], [4.219, 10.687, 15.461], [8.447, 0.584, 23.651], [2.885, 10.164, 19.787], [8.45, 1.955, 22.176], [3.199, 9.791, 23.274], [10.117, 0.488, 19.441], [1.448, 8.644, 23.704], [5.158, 1.826, 20.032], [-0.084, 2.288, 18.576], [6.701, 0.541, 21.69], [3.198, 8.317, 21.889], [7.089, 6.532, 17.858], [8.267, 9.742, 18.926], [0.022, 5.154, 15.178], [4.628, 9.844, 17.314], [-0.302, 3.075, 21.883], [2.031, 2.531, 18.23], [9.87, 5.003, 17.788], [6.7, 8.317, 21.887], [8.446, 5.833, 23.648], [8.025, 8.368, 17.32], [4.936, 9.733, 19.503], [1.789, 9.358, 15.558], [4.949, 3.391, 23.7], [3.195, 5.79, 21.694], [9.991, 6.13, 19.586], [4.874, 4.513, 19.959], [6.696, 5.791, 21.692], [3.198, 3.068, 21.887], [4.947, 5.832, 23.65], [3.197, 4.539, 23.278], [8.45, 3.392, 23.704], [1.446, 1.956, 22.172], [4.223, 5.819, 17.67], [4.949, 8.642, 23.701], [6.699, 4.539, 23.276], [1.448, 5.834, 23.657], [2.202, 4.234, 19.151], [0.488, 3.216, 13.676], [2.802, 10.275, 14.535], [5.085, 3.156, 18.897], [9.91, 0.866, 14.484], [4.484, 6.931, 14.742], [6.393, 4.916, 15.378], [9.287, 0.662, 16.126], [8.326, 5.253, 13.888], [5.785, 2.427, 15.674], [3.381, 5.884, 13.998], [8.495, 2.172, 16.568], [1.245, 3.916, 15.117], [2.993, 0.622, 18.065], [6.66, 3.689, 18.278], [2.897, 4.456, 14.874], [10.233, 6.282, 16.556], [4.023, 2.924, 17.569], [3.12, 8.591, 18.155], [9.922, 7.635, 18.028], [3.813, 5.126, 12.422], [-0.074, 10.496, 17.338]]}, "run_times": ["melt and quench of 2 cells with the learned potential PET-MAD, 64 runs (166 atoms): 2,185 to 6,612 s each on 4 vCPUs (AMD EPYC, Intel Xeon).", "r²SCAN relaxation, 128 runs (166 atoms): 106 to 1,053 s each on 16 vCPUs (AMD EPYC, Intel Xeon).", "HSE06 single point, 4 runs (166 atoms): 388 to 528 s each on 16 vCPUs (AMD EPYC)."]}